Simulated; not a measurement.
{"material": "amorphous Ca₀.₉Ti₀.₁O₁.₁ on 4H-SiC", "family": "amorphous insulators on GaN and silicon carbide", "design": {"channel": "4H-SiC", "host": "Ca", "guest": "Ti", "share": 0.1, "nitrogen": 0}, "what": "one cell of amorphous Ca₀.₉Ti₀.₁O₁.₁", "formula": "Ca48Ti5O58", "method": "Quenched from the melt with the learned potential PET-MAD, which also gave the vibrations, and relaxed with its cell in r²SCAN (our DFT code). The gap with vibrations is from one snapshot, so its difference from the gap at rest is noisy. A gap is at Γ. It passes over one filled level for every 20 anions, and up to as many empty ones that are spread over fewer than ten atoms. Our DFT code is version 0.2.0, and VASP is version 6.6.1, in our patched build r10. PET-MAD gives forces in two ways, as the gradient of its energy and by a quicker direct prediction, which needn't agree with it. This cell was quenched with the gradient, and the glasses in the method's own check against measurements with the direct forces. The optical permittivity is from r²SCAN in VASP.", "check_against_measurements": {"summary": "Barriers for holes were compared with 18 photoemission values from three groups, mostly of simple oxides on GaN. A change of insulator within one group's values was 0.63 eV off, against 1.03 eV for predicting no change, but among the metal oxides alone it was hardly better than predicting no change. Barriers for electrons failed the same check (1.6 eV off, no better than no change), and oxynitrides, the interface's own dipole and the other properties are unchecked.", "properties": {"barrier for holes": {"bar": "missed, with an error in a change of 0.63 eV, where 0.5 was allowed and predicting no change gives 1.03", "least_change_taken_as_resolved": "0.65 eV"}}, "failed": {"barrier for electrons": "an error in a change of 1.63 eV, against a bar of 0.50 and 1.60 for predicting no change"}}, "known_limit": "Against 12 measured cases on GaN and SiC, ten of this method's conduction edges were within about 0.8 eV, as often high as low. MgO's was about 3 eV too low, and that of an oxide of Al and Ti 1.5 eV too high. So a change in the barrier for electrons between insulators was no better than predicting none.", "caveats": ["By our own rule, a cell is partly crystallised if its cations' strongest Bragg peak is over half a perfect crystal's. Glassy ones have 0.15 to 0.4 of it, and some lie between.", "The hybrid's gaps of these glasses can miss those of real films by about 2 eV either way. Silica's is 9.9 eV against a measured 8.9 (Afanas'ev and Stesmans, 2000), and MgO's barriers on GaN are 2.3 eV for holes and 0.1 for electrons, against a measured 1.2 and 2.8 (Supardan and colleagues, 2019)."], "quench_ps": 13.8, "partly_crystallised": false, "density_g_cm3": 2.981, "optical_permittivity_zz": 3.337, "gap_ev": {"r2scan": 3.399, "hse06": 4.328, "dielectric_dependent_pbe0": 5.481, "dielectric_dependent_pbe0_with_vibrations": 5.194}, "cations": {"Ca": {"anions_around": 5.292, "median_bond_angstrom": 2.358}, "Ti": {"anions_around": 4.2, "median_bond_angstrom": 1.827}}, "largest_force_left_ev_angstrom": 0.027, "structure_from_learned_potential": {"lattice_angstrom": [[12.017, 0.0, 0.0], [0.0, 12.017, 0.0], [0.0, 0.0, 12.017]], "sites_fractional": [["Ca", 0.3825, 0.2219, 0.0119], ["O", 0.992, 0.8778, 0.8585], ["O", 0.4788, 0.9682, 0.6041], ["Ca", 0.1798, 0.4127, 0.6297], ["Ca", 0.1706, 0.4487, 0.3511], ["Ca", 0.4331, 0.2365, 0.2836], ["Ca", 0.9314, 0.3062, 0.6115], ["O", 0.1427, 0.0669, 0.4893], ["O", 0.0251, 0.7365, 0.5899], ["O", 0.6022, 0.2061, 0.3656], ["Ca", 0.4527, 0.7905, 0.6418], ["O", 0.7097, 0.0271, 0.1598], ["Ca", 0.6457, 0.7918, 0.4199], ["O", 0.3385, 0.2978, 0.6407], ["Ca", 0.9294, 0.3338, 0.3584], ["O", 0.0412, 0.4099, 0.4978], ["O", 0.8941, 0.4813, 0.6807], ["O", 0.5645, 0.4968, 0.3164], ["Ti", 0.6489, 0.8278, 0.8413], ["Ca", 0.5141, 0.2705, 0.5331], ["Ca", 0.55, 0.054, 0.755], ["O", 0.8147, 0.4793, 0.3087], ["O", 0.3726, 0.1172, 0.4216], ["Ti", 0.9761, 0.5051, 0.8064], ["O", 0.0804, 0.8137, 0.0943], ["O", 0.5078, 0.3309, 0.1194], ["Ca", 0.7541, 0.1072, 0.3238], ["Ti", 0.0658, 0.8837, 0.2244], ["Ca", 0.2393, 0.2334, 0.4666], ["O", 0.4074, 0.3901, 0.9264], ["Ca", 0.8733, 0.4369, 0.1201], ["O", 0.2025, 0.0251, 0.7454], ["Ti", 0.5493, 0.4292, 0.9952], ["Ca", 0.2499, 0.6476, 0.7017], ["Ca", 0.5757, 0.0063, 0.0303], ["Ca", 0.0249, 0.1027, 0.3613], ["Ca", 0.6634, 0.3473, 0.2447], ["Ca", 0.044, 0.0895, 0.6457], ["Ca", 0.0916, 0.717, 0.9348], ["O", 0.6163, 0.7667, 0.2291], ["O", 0.9354, 0.6384, 0.8543], ["O", 0.8226, 0.6408, 0.1112], ["O", 0.2493, 0.561, 0.5297], ["Ca", 0.4289, 0.5314, 0.4674], ["O", 0.8375, 0.2625, 0.2088], ["Ca", 0.1191, 0.8628, 0.709], ["Ca", 0.8994, 0.8548, 0.4795], ["Ca", 0.265, 0.1931, 0.7847], ["O", 0.0941, 0.2623, 0.7017], ["O", 0.7106, 0.6955, 0.8005], ["O", 0.929, 0.4165, 0.9242], ["Ca", 0.8837, 0.7825, 0.7341], ["Ca", 0.7945, 0.1583, 0.0613], ["O", 0.8079, 0.6879, 0.4492], ["Ca", 0.3369, 0.9293, 0.8832], ["O", 0.6979, 0.8674, 0.9756], ["O", 0.1835, 0.8413, 0.3054], ["Ca", 0.2931, 0.0039, 0.2841], ["O", 0.7237, 0.9606, 0.4451], ["O", 0.4975, 0.8415, 0.8323], ["O", 0.5144, 0.5663, 0.0449], ["O", 0.3263, 0.1425, 0.1677], ["Ca", 0.0135, 0.2479, 0.8739], ["Ca", 0.4014, 0.4818, 0.2045], ["O", 0.5597, 0.6756, 0.5338], ["Ca", 0.7713, 0.8502, 0.1461], ["O", 0.6268, 0.1861, 0.6537], ["Ca", 0.7112, 0.2682, 0.7962], ["O", 0.2725, 0.8111, 0.5956], ["Ca", 0.6522, 0.5913, 0.1793], ["Ca", 0.3926, 0.6796, 0.935], ["O", 0.4503, 0.8973, 0.3243], ["Ca", 0.9002, 0.6534, 0.2826], ["Ca", 0.223, 0.4439, 0.973], ["O", 0.6997, 0.4346, 0.0648], ["O", 0.3787, 0.6702, 0.2494], ["Ca", 0.6852, 0.5316, 0.4504], ["O", 0.9471, 0.1079, 0.9736], ["Ca", 0.1801, 0.7236, 0.4586], ["Ca", 0.2991, 0.9955, 0.5698], ["O", 0.1888, 0.2483, 0.956], ["Ca", 0.7741, 0.0718, 0.5949], ["O", 0.2346, 0.6213, 0.0112], ["Ca", 0.4486, 0.4127, 0.7464], ["O", 0.1032, 0.2623, 0.3237], ["O", 0.92, 0.9508, 0.6377], ["O", 0.4163, 0.0937, 0.8856], ["O", 0.6194, 0.4383, 0.8516], ["Ca", 0.7695, 0.5797, 0.9382], ["O", 0.2207, 0.4264, 0.1619], ["O", 0.885, 0.1796, 0.4665], ["Ca", 0.0733, 0.9854, 0.9862], ["O", 0.6786, 0.1247, 0.9138], ["O", 0.7077, 0.9257, 0.7456], ["O", 0.129, 0.5108, 0.7902], ["O", 0.4229, 0.603, 0.7527], ["Ca", 0.1994, 0.6666, 0.1833], ["O", 0.0943, 0.0291, 0.1932], ["O", 0.9262, 0.8626, 0.2858], ["Ca", 0.535, 0.0268, 0.4395], ["O", 0.4251, 0.8545, 0.0793], ["O", 0.2356, 0.7818, 0.8375], ["Ca", 0.9634, 0.5786, 0.5214], ["O", 0.3491, 0.3764, 0.3779], ["Ti", 0.4629, 0.7945, 0.2149], ["O", 0.5645, 0.4414, 0.5814], ["Ca", 0.8454, 0.0198, 0.8419], ["O", 0.0744, 0.6142, 0.3283], ["Ca", 0.6039, 0.5826, 0.6961], ["Ca", 0.1654, 0.2357, 0.1516], ["O", 0.8722, 0.1813, 0.7396]]}, "structure_after_r2scan": {"lattice_angstrom": [[11.772, 0.261, -0.259], [0.261, 12.328, -0.421], [-0.259, -0.421, 11.888]], "sites_fractional": [["Ca", 0.4001, 0.1987, 0.9935], ["O", 0.9917, 0.9152, 0.8748], ["O", 0.4558, 0.9845, 0.6337], ["Ca", 0.194, 0.4249, 0.6286], ["Ca", 0.1767, 0.4521, 0.3484], ["Ca", 0.4525, 0.21, 0.2751], ["Ca", 0.9425, 0.3352, 0.6061], ["O", 0.1448, 0.0827, 0.4398], ["O", 0.005, 0.7518, 0.6185], ["O", 0.6189, 0.1936, 0.374], ["Ca", 0.4564, 0.806, 0.5891], ["O", 0.6687, 0.0034, 0.149], ["Ca", 0.6593, 0.7824, 0.4292], ["O", 0.3443, 0.3007, 0.6233], ["Ca", 0.9398, 0.3339, 0.3495], ["O", 0.0548, 0.4159, 0.4873], ["O", 0.9035, 0.5108, 0.673], ["O", 0.5857, 0.479, 0.3371], ["Ti", 0.6223, 0.8159, 0.8532], ["Ca", 0.5173, 0.284, 0.5212], ["Ca", 0.5762, 0.0651, 0.7732], ["O", 0.8398, 0.4581, 0.2597], ["O", 0.3803, 0.108, 0.4047], ["Ti", 0.9837, 0.529, 0.809], ["O", 0.0318, 0.7576, 0.1468], ["O", 0.5109, 0.3136, 0.1242], ["Ca", 0.7522, 0.0692, 0.3105], ["Ti", 0.0556, 0.8783, 0.2368], ["Ca", 0.2445, 0.2341, 0.4462], ["O", 0.4221, 0.35, 0.9103], ["Ca", 0.8799, 0.3449, 0.0885], ["O", 0.1985, 0.0415, 0.6969], ["Ti", 0.5537, 0.4105, 0.9976], ["Ca", 0.2481, 0.6674, 0.7182], ["Ca", 0.4881, 0.9764, 0.0734], ["Ca", 0.0137, 0.1148, 0.3073], ["Ca", 0.6764, 0.3271, 0.25], ["Ca", 0.0447, 0.1152, 0.5971], ["Ca", 0.0907, 0.764, 0.9603], ["O", 0.589, 0.7381, 0.2531], ["O", 0.9475, 0.659, 0.875], ["O", 0.7851, 0.6573, 0.1095], ["O", 0.265, 0.5668, 0.5432], ["Ca", 0.4387, 0.5292, 0.4679], ["O", 0.834, 0.2116, 0.2101], ["Ca", 0.0984, 0.8892, 0.7126], ["Ca", 0.9029, 0.8652, 0.4879], ["Ca", 0.267, 0.2001, 0.7565], ["O", 0.1061, 0.2782, 0.6886], ["O", 0.7091, 0.6939, 0.8229], ["O", 0.93, 0.4328, 0.9083], ["Ca", 0.8723, 0.789, 0.7654], ["Ca", 0.7723, 0.1132, 0.0501], ["O", 0.8212, 0.68, 0.4256], ["Ca", 0.3446, 0.9333, 0.7802], ["O", 0.5739, 0.819, 0.9959], ["O", 0.1802, 0.8501, 0.3264], ["Ca", 0.2816, 0.0006, 0.2639], ["O", 0.7201, 0.9553, 0.4581], ["O", 0.4906, 0.7843, 0.7758], ["O", 0.4975, 0.5352, 0.0633], ["O", 0.3454, 0.1191, 0.1456], ["Ca", 0.0216, 0.2683, 0.8564], ["Ca", 0.4157, 0.4653, 0.2168], ["O", 0.5762, 0.6674, 0.5426], ["Ca", 0.7067, 0.82, 0.1363], ["O", 0.6207, 0.1818, 0.6406], ["Ca", 0.7158, 0.291, 0.7823], ["O", 0.2688, 0.8182, 0.605], ["Ca", 0.6634, 0.5636, 0.1948], ["Ca", 0.391, 0.7199, 0.9524], ["O", 0.455, 0.862, 0.4064], ["Ca", 0.9126, 0.6302, 0.2535], ["Ca", 0.275, 0.4901, 0.9491], ["O", 0.7031, 0.4088, 0.0646], ["O", 0.3597, 0.6493, 0.3096], ["Ca", 0.697, 0.534, 0.4852], ["O", 0.9452, 0.1617, 0.9775], ["Ca", 0.2104, 0.7162, 0.45], ["Ca", 0.2829, 0.9852, 0.5264], ["O", 0.197, 0.2136, 0.9416], ["Ca", 0.7852, 0.1135, 0.568], ["O", 0.2389, 0.6546, 0.0156], ["Ca", 0.4549, 0.406, 0.7449], ["O", 0.1054, 0.2739, 0.281], ["O", 0.9253, 0.9847, 0.6366], ["O", 0.4435, 0.0431, 0.9017], ["O", 0.619, 0.4496, 0.8586], ["Ca", 0.7722, 0.5643, 0.9463], ["O", 0.2321, 0.4528, 0.1484], ["O", 0.9057, 0.1973, 0.463], ["Ca", 0.0965, 0.0471, 0.9826], ["O", 0.6976, 0.1593, 0.8894], ["O", 0.7126, 0.9199, 0.8064], ["O", 0.137, 0.5189, 0.7922], ["O", 0.3892, 0.5735, 0.8048], ["Ca", 0.1935, 0.6452, 0.1873], ["O", 0.1018, 0.9948, 0.1637], ["O", 0.9305, 0.9352, 0.3117], ["Ca", 0.5397, 0.0365, 0.4817], ["O", 0.3847, 0.8541, 0.167], ["O", 0.2334, 0.8152, 0.8518], ["Ca", 0.981, 0.5973, 0.517], ["O", 0.3601, 0.3627, 0.3657], ["Ti", 0.4395, 0.7725, 0.2787], ["O", 0.5688, 0.4476, 0.5977], ["Ca", 0.8626, 0.0526, 0.8153], ["O", 0.0824, 0.6137, 0.3461], ["Ca", 0.5687, 0.5993, 0.7273], ["Ca", 0.2032, 0.2723, 0.1308], ["O", 0.8792, 0.2127, 0.7198]]}, "run_times": ["r²SCAN and HSE06 on the channel's crystal in our DFT code (8 atoms): 8 s on 16 vCPUs (Intel Xeon).", "melt and quench of the insulator on the channel with PET-MAD, 10 runs (283 atoms): 867 to 1,650 s each on 16 vCPUs (AMD EPYC, Intel Xeon).", "r²SCAN relaxation of the stack in our DFT code, 10 runs (379 atoms): 303 to 1,277 s each on 16 vCPUs (AMD EPYC, Intel Xeon).", "melt, quench and vibrations of the glass with PET-MAD, on its energy's gradient, 6 runs (111 atoms): 3,453 to 3,597 s each on 4 vCPUs (AMD EPYC).", "r²SCAN relaxation of the glass in our DFT code, 6 runs (111 atoms): 233 to 575 s each on 16 vCPUs (AMD EPYC, Intel Xeon).", "levels of the glass in our DFT code, once with HSE06 and twice with dielectric-dependent PBE0, 6 runs (111 atoms): 290 to 539 s each on 16 vCPUs (AMD EPYC, Intel Xeon)."]}